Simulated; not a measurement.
{"formula": "Y9C4OI8", "space_group": "Pmmn", "property": "orbital make-up of the electronic states", "method": {"name": "r²SCAN+rVV10, with Löwdin's projections of the states", "program": "our DFT code", "known_error": "In our tests on 61 crystals, our DFT code and VASP agreed within 0.05 eV on a centre and 1 point on a share nine times in ten, but another choice of orbitals often changes a share by 10 to 60% of itself, and typically moves a centre by 0.1 eV, or by 0.3 for an early metal's d and 0.7 for a metal's p."}, "notes": ["Our DFT code projects the states on free atoms' orbitals, made orthogonal by Löwdin's method, and our own script averages over energy, so counts and shares are approximate.", "A shell's centre is the mean energy of the middle 80% of its filled states, over all its element's atoms, and its marks are the means around their 10% and 90% points. Its count includes its share of the bonds, so a formally empty shell has one too.", "What a shell has below the lowest energy that is counted, as in the 2s bands of N, O and F, is left out, so its count can be short.", "Energies are from the Fermi level, and states are counted down to −12 eV. A shell may have gaps between its marks, so its centre is a mean and needn't be a level. Weight in a distant band can pull a mark far out, and the centre too.", "Densities of states are of both spins, and are converged to about 5%, except beside narrow peaks and in dips. Those at the Fermi level are averaged over about 0.1 eV, so beside a steep edge they take in its tail.", "The rest of the states lies in shells that aren't named, such as most elements' outer s, or in no orbital, as between the atoms. Most metals' empty p shells aren't projected on, so their neighbours' counts and shares take in part of that weight.", "The d shell of Y is wide enough to take in part of the neighbours' states, so its weight in the filled states and at the Fermi level can be too high.", "These states are calculated without spin–orbit coupling, which would split I 5p."], "structure": {"origin_choice": 2, "cell": {"a": 3.842, "b": 28.995, "c": 10.821}, "sites": [["Y", "2a", 0.25, 0.25, 0.0429], ["Y", "4e", 0.25, 0.0291, 0.8938], ["Y", "4e", 0.25, 0.0794, 0.1792], ["Y", "4e", 0.25, 0.6364, 0.0348], ["Y", "4e", 0.25, 0.6851, 0.7575], ["C", "4e", 0.25, 0.1625, 0.1103], ["C", "4e", 0.25, 0.5554, 0.9636], ["O", "2b", 0.25, 0.75, 0.8562], ["I", "2a", 0.25, 0.25, 0.4204], ["I", "2b", 0.25, 0.75, 0.1782], ["I", "4e", 0.25, 0.1268, 0.7462], ["I", "4e", 0.25, 0.5109, 0.3265], ["I", "4e", 0.25, 0.6039, 0.5901]], "relaxed_in": "r²SCAN+rVV10", "starting_structure": "a measured one from the Crystallography Open Database"}, "values": {"filled_shells": {"Y 4d": {"electrons_per_atom": 1.7, "centre_eV": -3.16, "lower_mark_eV": -7.8, "upper_mark_eV": -1.3}, "C 2p": {"electrons_per_atom": 3.4, "centre_eV": -2.01, "lower_mark_eV": -2.9, "upper_mark_eV": -1.6}, "O 2p": {"electrons_per_atom": 4.8, "centre_eV": -5.9, "lower_mark_eV": -6.4, "upper_mark_eV": -4.3}, "I 5p": {"electrons_per_atom": 5.3, "centre_eV": -3.99, "lower_mark_eV": -5.2, "upper_mark_eV": -2.6}}, "states_at_the_fermi_level_per_eV_per_atom": 0.23, "mean_states_per_eV_per_atom_in_ranges_from_the_fermi_level": {"−1.5 to 0 eV": 0.05, "−0.3 to 0 eV": 0.15, "0 to 0.3 eV": 0.23, "0 to 1.5 eV": 0.24}, "shares_at_the_fermi_level_percent": {"Y 4d": 91, "I 5p": 3, "C 2p": 2, "O 2p": 1, "the rest": 3}, "states_at_the_fermi_level_per_eV_per_atom_of_its_element": {"Y 4d": 0.51, "C 2p": 0.03, "O 2p": 0.032, "I 5p": 0.022}}, "ground_state": {"method": "r²SCAN+rVV10", "program": "our DFT code", "energy_above_hull_meV_per_atom": 0, "magnetic_order": "none"}, "notes_on_the_results": {"notes": ["Within 1.5 eV of the Fermi level the density of states, per eV and atom and averaged over about 0.1 eV, is highest (0.73) at the lower end of that range. Unaveraged, it is under 0.002, as in a gap or a very light band, from about −1.39 to −0.29 eV.", "The remaining notes are on the crystal's structure and ground state.", "The ground state's Fermi level lies about 0.3 eV above a gap of about 1.1 eV, with 2 electrons between them for every 44 atoms."]}, "run_times": {"this_property": ["Our DFT code, r²SCAN+rVV10 single point with density of states (44 atoms, 108 k-points, 306-point k-mesh for the density of states): 11 min on 16 vCPUs (Intel Xeon)."]}}